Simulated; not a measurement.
{"formula": "Ag2SO4", "space_group": "Fddd", "property": "elastic stiffness", "method": {"name": "r²SCAN, from the stresses under strains of about 1% with the atoms relaxed, at 0 K", "program": "dft", "known_error": "In our tests of r²SCAN on semiconductors and insulators without moments, the bulk modulus was typically 6% from the measured one (167 crystals), and the shear modulus 4%, mostly too high (57)."}, "notes": ["The constants are the independent ones, in Voigt's notation, with x along a and y in the plane of a and b.", "The first three moduli are a polycrystal's, as Hill's means of Reuss's and Voigt's bounds, and they give the sound speeds and the Debye temperature. The hydrostatic bulk modulus is a single crystal's, in the limit of zero pressure. The minimum conductivity is Cahill's estimate of what vibrations alone would carry in the same solid fully disordered, at high temperature, and isn't the crystal's.", "An elastically stable crystal can still have unstable vibrations.", "The remaining notes are on the crystal's structure and ground state.", "r²SCAN puts Cu's and Ag's filled d levels too high, so such a compound's gap is typically 0.8 to 1.5 eV too narrow, and can close."], "caution": "The crystal's structure or ground state is in some doubt; see the notes after the results.", "values": {"bulk_modulus_GPa": 68.7, "shear_modulus_GPa": 10.9, "young_modulus_GPa": 31.0, "poisson_ratio": 0.42, "elastically_stable": true, "elastic_constants_GPa": {"C11": 79.2, "C12": 55.4, "C13": 64.7, "C22": 70.5, "C23": 69.3, "C33": 128, "C44": 6.5, "C55": 14.9, "C66": 8.5}, "density_g_per_cm3": 5.41, "hydrostatic_bulk_modulus_GPa": 64.5, "bulk_modulus_bounds_GPa": [64.5, 73.0], "shear_modulus_bounds_GPa": [9.9, 11.9], "universal_anisotropy_index": 1.1, "bulk_over_shear_modulus": 6.32, "young_moduli_along_x_y_z_GPa": [33.9, 24.1, 57.0], "linear_compressibilities_along_x_y_z_per_TPa": [6.23, 10.1, -0.78], "longitudinal_sound_speed_km_per_s": 3.92, "transverse_sound_speed_km_per_s": 1.42, "mean_sound_speed_km_per_s": 1.61, "debye_temperature_K": 201, "minimum_lattice_thermal_conductivity_W_per_m_K": 0.66}, "measured": ["Measured: density 5.45 g/cm³ (orthorhombic).", "Measured: density 5450 kg/m³ (302 K)."], "structure": {"origin_choice": 2, "cell": {"a": 5.574, "b": 10.954, "c": 12.542}, "sites": [["Ag", "16f", 0.125, 0.4263, 0.125], ["S", "8a", 0.125, 0.125, 0.125], ["O", "32h", 0.0267, 0.2955, 0.4436]], "relaxed_in": "r²SCAN", "starting_structure": "a measured one from the Crystallography Open Database"}, "ground_state": {"method": "r²SCAN", "program": "dft", "energy_above_hull_meV_per_atom": 0, "magnetic_order": "none"}, "notes_on_the_results": {"notes": ["The remaining notes are on the crystal's structure and ground state.", "Its cell's b ends 7% longer than in the measured structure from which it began, which is beyond the usual error."]}, "run_times": {"this_property": ["r²SCAN relaxation in a fixed cell for the elastic constants, 7 runs (14 atoms, 108 k-points): from 8 s (2 steps) to 77 s (11 steps) on 16 vCPUs, summing to 5.7 min."]}}